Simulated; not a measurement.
{"formula": "Cs2ThF6", "space_group": "Immm", "property": "lattice thermal conductivity", "of": {"temperature_K": 300}, "method": {"name": "the phonons' Boltzmann equation with three-phonon, four-phonon and isotope scattering, and wave-like tunnelling between branches, on forces from r²SCAN", "program": "The DFT code, phono3py 4.13 and FourPhonon 1.3, with our own scripts for the force constants", "known_error": "In our test of r²SCAN near 300 K on 7 crystals with such strongly damped phonons, it was typically a factor of 1.4 from the measured value, and mostly too low."}, "notes": ["The crystal is taken as perfectly ordered, and any mixing of its elements on one kind of site, as in a solid solution, would usually lower the conductivity, and greatly if their masses differ widely.", "The conductivity is a mean over directions, for the perfect lattice as it is at 0 K, whether or not that survives to this temperature.", "The force constants were fitted to the forces in 132 randomly displaced supercells, with Born charges found by perturbation theory with r²SCAN.", "The strongest bonds set the cubic forces' share, which says little of a loosely held atom.", "The carriers' medians are weighted by the heat that each mode carries, and that of the free path needn't be the product of the other two. These medians follow whichever modes still carry the heat, so more scattering can raise them.", "The carriers' speed along a direction is only its part that way, and the figures that name no direction are of the mean.", "Branches are counted from the lowest at each wavevector.", "The phonons' mesh has 1,170 wavevectors, and a listed mode's share of the heat is that of all its equivalent wavevectors together. The modes nearest Γ also stand for the longer waves that the mesh misses, so their shares, and those of the lowest frequencies, depend on the mesh. The four-phonon rates are sampled at random, so the lifetime and share of a mode that is scattered mostly that way can be far off.", "Tunnelling between branches is in the conductivity, and is left out of the shares of the heat and of the medians.", "An element's sites are numbered in the order in which the structure lists them.", "Wavevectors q are in the reciprocal axes of the conventional cell.", "The vibrations are calculated without spin–orbit coupling, which can shift them with such heavy atoms.", "The remaining notes are on the crystal's structure and ground state.", "The gap of a halide in r²SCAN is typically 25 to 35% too narrow, by our tests.", "With spin–orbit coupling a gap in r²SCAN is usually too narrow, so it needn't be nearer the real one than the gap without."], "caution": "Some of these results are doubtful; see the notes after them.", "structure": {"cell": {"a": 4.213, "b": 6.904, "c": 13.475}, "sites": [["Cs", "4i", 0, 0, 0.3332], ["Th", "2a", 0, 0, 0], ["F", "4h", 0, 0.3194, 0.5], ["F", "8l", 0, 0.2028, 0.1324]], "relaxed_in": "r²SCAN", "starting_structure": "a calculated one, made by putting other elements into a structure from the Materials Project or the Crystallography Open Database and relaxing it with the learned potential PET-OMat"}, "values": {"conductivity_W_per_m_K": 1.5, "conductivity_by_axis_W_per_m_K": {"a": 2.4, "b": 1.2, "c": 0.93}, "isotopically_pure_conductivity_W_per_m_K": 1.5, "conductivity_in_100_nm_grains_W_per_m_K": 1.3, "conductivity_by_axis_within_one_100_nm_grain_W_per_m_K": {"a": 2.0, "b": 0.97, "c": 0.76}, "frequency_below_which_heat_is_carried_in_100_nm_grains_cm-1": {"50%": 42, "90%": 275}, "percent_of_heat_by_the_lowest_three_branches_in_100_nm_grains": 59, "lattice_thermal_diffusivity_mm2_per_s": 0.88, "isochoric_heat_capacity_MJ_per_m3_K": 1.74, "heat_carriers": {"median_free_path_nm": 13, "median_speed_km_per_s": 1.8, "median_lifetime_ps": 7.0, "percent_of_heat_capacity_that_carries_half_the_heat": 1.5}, "heat_carriers_along_the_best_direction": {"median_speed_km_per_s": 1.8, "median_lifetime_ps": 4.6, "percent_of_heat_capacity_that_carries_half_the_heat": 1.6}, "heat_carriers_along_the_worst_direction": {"median_speed_km_per_s": 1.1, "median_lifetime_ps": 8.4, "percent_of_heat_capacity_that_carries_half_the_heat": 0.5}, "frequency_below_which_heat_is_carried_cm-1": {"50%": 33, "90%": 229}, "percent_of_heat_by_frequency_cm-1": {"0 to 50": 65, "50 to 100": 12, "100 to 150": 6, "150 to 200": 5, "200 to 250": 2, "250 to 300": 2, "300 to 350": 1, "350 to 400": 4, "over 400": 3}, "percent_of_heat_by_branch": {"1": 24, "2": 22, "3": 21, "4": 1, "5": 2, "6": 2, "7 to 27": 27}, "modes_that_carry_the_most_heat": [{"branch": 3, "at": "q = (1/13, 0, 1/5)", "equivalent_wavevectors": 4, "frequency_cm-1": 25, "speed_km_per_s": 3.4, "lifetime_ps": 27, "percent_of_heat": 2.7}, {"branch": 3, "at": "q = (1/13, 0, 0)", "equivalent_wavevectors": 2, "frequency_cm-1": 23, "speed_km_per_s": 3.6, "lifetime_ps": 34, "percent_of_heat": 2.6}, {"branch": 3, "at": "q = (0, 1/9, 0)", "equivalent_wavevectors": 2, "frequency_cm-1": 18, "speed_km_per_s": 3.2, "lifetime_ps": 39, "percent_of_heat": 2.0}, {"branch": 3, "at": "q = (1/13, 1/9, 1/5)", "equivalent_wavevectors": 8, "frequency_cm-1": 30, "speed_km_per_s": 3.2, "lifetime_ps": 12, "percent_of_heat": 1.9}, {"branch": 1, "at": "q = (1/13, 0, 0)", "equivalent_wavevectors": 2, "frequency_cm-1": 6, "speed_km_per_s": 1.1, "lifetime_ps": 230, "percent_of_heat": 1.8}, {"branch": 3, "at": "q = (1/13, 1/9, 0)", "equivalent_wavevectors": 4, "frequency_cm-1": 28, "speed_km_per_s": 3.4, "lifetime_ps": 15, "percent_of_heat": 1.6}, {"branch": 2, "at": "q = (0, 1/9, 1/5)", "equivalent_wavevectors": 4, "frequency_cm-1": 11, "speed_km_per_s": 1.7, "lifetime_ps": 64, "percent_of_heat": 1.5}, {"branch": 2, "at": "q = (0, 1/9, 0)", "equivalent_wavevectors": 2, "frequency_cm-1": 10, "speed_km_per_s": 1.8, "lifetime_ps": 76, "percent_of_heat": 1.2}], "heat_capacity_weighted_anharmonic_linewidth_percent_of_frequency": 6.7, "cubic_forces_at_classical_thermal_displacements_percent_of_harmonic": 23, "four_phonon_percent_of_heat_carrying_phonons_scattering": 15, "tunnelling_percent_of_conductivity": 13}, "ground_state": {"method": "r²SCAN", "program": "dft", "energy_above_hull_meV_per_atom": 18, "magnetic_order": "none"}, "notes_on_the_results": {"notes": ["The conductivity would be 17% higher without four-phonon scattering, and 1% lower in the relaxation-time approximation.", "Our own correction for the longest sound waves, which phono3py's mesh samples poorly, gives 9% of the conductivity.", "The grains' walls are taken to scatter every phonon. The conductivity in grains includes 0.20 W/(m K) of tunnelling, which was calculated again with the walls' scattering added to the modes' widths. The values by axis within one grain include tunnelling.", "Tunnelling isn't calculated again for the mean values without four-phonon scattering and with one isotope of each element, but is held at 0.20 W/(m K).", "By the fitted force constants, the lowest optical mode at Γ is 54 cm⁻¹, moving the atoms mostly along a, with 98% of its kinetic energy on Cs; and the lowest mode of the waves that double the cell, at the zone-boundary point q = (0, 0, 1), is 14 cm⁻¹, moving the atoms mostly along a, with 44% of its kinetic energy on Th, 38% on Cs and 18% on F (12% on F2). Under 40 cm⁻¹ the fit can be off by tens of cm⁻¹, and can hide a weak instability. A mode can be low because its atoms are heavy, so these shares needn't show which atom is held most loosely.", "At 300 K its phonons are strongly damped. Heat then also shifts their frequencies, which is left out, and can change the value by a third or more.", "A separate calculation of its harmonic spectrum, by frozen waves, found no imaginary mode at its own wavevectors.", "The remaining notes are on the crystal's structure and ground state.", "The crystal lies 18 meV per atom above another structure of this formula, one built by analogy with a form of Rb₂ThF₆, in space group P-62m."]}, "run_times": {"this_property": ["Drawing of randomly displaced supercells: 2 s on 4 vCPUs (AMD EPYC).", "r²SCAN single point, 132 runs: from 7 s (45 atoms, 2 k-points) to 46 s (27 atoms, 18 k-points) on 4 vCPUs, summing to 48 min.", "r²SCAN single point, 4 runs (45 atoms): from 11 s (9 k-points) to 15 s (2×2×2 k-mesh) on 16 vCPUs (Intel Xeon), summing to 56 s.", "r²SCAN DFPT permittivity and Born charges with their ground state (9 atoms, 48 k-points, further k-points of its own for the field's response): 21 s on 4 vCPUs (Intel Xeon).", "phono3py and FourPhonon, phonon Boltzmann transport with three-phonon scattering and randomly sampled four-phonon processes, after a fit of force constants to given forces (9 atoms, 1,170 three-phonon q-points): 4.2 min on 16 vCPUs (Intel Xeon).", "Together these used 4.6 vCPU-hours."]}}